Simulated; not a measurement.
{"formula": "CaLaAgTe3", "space_group": "P2_1/m", "property": "phonon spectrum", "method": {"name": "harmonic phonons by finite displacements in r²SCAN+rVV10", "program": "The DFT code for the forces and phonopy 4.13 for the interpolation, with our own scripts for the force constants and sums", "known_error": "In our tests of r²SCAN on insulators without moments, the highest optical frequency at Γ, without any longitudinal shift, was typically 1.3% from the measured one (91 crystals) and the entropy at 298 K 1.2% (62), with nine in ten within about 6 and 4%, but one soft polar mode was 30% too low."}, "notes": ["The force constants are from frozen waves at 8 distinct wavevectors, on a superlattice that is at least 8 Å across.", "The LO–TO splitting is from Born charges and ε∞ found by perturbation theory with r²SCAN.", "The optical frequencies at Γ are without the shift of the longitudinal modes.", "On a superlattice under 10 Å across the displacements may be off by 5% or more, since it has few of the long waves on which they rest.", "The sums over the modes are given whether or not the crystal survives to each temperature, and leave out anharmonicity and thermal expansion.", "An instability between the calculated wavevectors could be missed, as could a weak one to a uniform strain.", "The Debye temperature is that of a Debye spectrum with the same mean frequency, and can lie far from the usual one, which rests on the sound waves.", "The dispersion's lines are in the reciprocal axes of the conventional cell, and run from Γ up to the wave that doubles the primitive cell. A point with * is interpolated, which is least sure for the lowest branches, and can make a real mode imaginary. At ζ = 0 the longitudinal modes have their shift for that direction. On a superlattice under 10 Å across, a low mode with * can be off by half or more, as one was in our test of HfVGe.", "Wavevectors q are in the reciprocal axes of the conventional cell.", "The values leave out spin–orbit coupling.", "The remaining notes are on the crystal's structure and ground state.", "r²SCAN+rVV10 puts Cu's and Ag's filled d levels too high, so such a compound's gap is typically 0.6 to 1.1 eV too narrow, and can close.", "With spin–orbit coupling a gap in r²SCAN+rVV10 is usually too narrow, so it needn't be nearer the real one than the gap without."], "structure": {"cell": {"a": 8.944, "b": 4.37, "c": 9.805, "beta": 102.97}, "sites": [["Ag", "2e", 0.0803, 0.25, 0.0794], ["Ca", "2e", 0.6685, 0.25, 0.6651], ["La", "2e", 0.1865, 0.25, 0.7419], ["Te", "2e", 0.0867, 0.25, 0.3697], ["Te", "2e", 0.5815, 0.25, 0.3374], ["Te", "2e", 0.7459, 0.25, 0.9963]], "relaxed_in": "r²SCAN+rVV10", "starting_structure": "a calculated one from the Alexandria database"}, "values": {"has_imaginary_modes": false, "highest_frequency_cm-1": 214, "optical_frequencies_at_gamma_cm-1": [37, 44, 46, 46, 50, 66, 72, 72, 76, 80, 88, 90, 96, 96, 103, 104, 106, 115, 116, 118, 123, 124, 127, 130, 134, 136, 140, 164, 165, 173, 178, 194, 195], "highest_longitudinal_frequency_at_gamma_cm-1": 214, "frequencies_at_zone_boundary_cm-1": {"q = (1/2, 0, 1/2)": [17, 34, 44, 50, 51, 57, 60, 61, 68, 69, 70, 71, 76, 78, 79, 89, 91, 98, 102, 112, 114, 114, 115, 118, 120, 124, 133, 136, 142, 157, 164, 164, 175, 178, 204, 212], "q = (0, 0, 1/2)": [26, 26, 28, 29, 44, 51, 54, 60, 61, 66, 68, 68, 74, 89, 90, 96, 96, 104, 106, 111, 112, 114, 116, 124, 124, 130, 132, 136, 138, 143, 165, 165, 182, 184, 197, 198], "q = (1/2, 0, 0)": [27, 27, 31, 35, 52, 60, 60, 65, 68, 70, 73, 74, 74, 76, 80, 90, 90, 95, 109, 113, 114, 114, 115, 120, 121, 125, 133, 134, 141, 153, 164, 164, 180, 180, 197, 213], "q = (0, 1/2, 1/2)": [50, 50, 54, 54, 62, 62, 66, 66, 71, 71, 76, 76, 80, 80, 95, 95, 103, 103, 107, 107, 117, 117, 123, 123, 127, 127, 130, 130, 146, 146, 172, 172, 175, 175, 195, 195], "q = (1/2, 1/2, 1/2)": [50, 50, 54, 54, 63, 63, 70, 70, 71, 71, 74, 74, 93, 93, 96, 96, 100, 100, 101, 101, 120, 120, 124, 124, 127, 127, 130, 130, 143, 143, 173, 173, 176, 176, 189, 189], "q = (0, 1/2, 0)": [52, 52, 53, 53, 60, 60, 64, 64, 71, 71, 73, 73, 82, 82, 99, 99, 103, 103, 108, 108, 115, 115, 122, 122, 128, 128, 132, 132, 147, 147, 172, 172, 174, 174, 193, 193], "q = (1/2, 1/2, 0)": [52, 52, 55, 55, 60, 60, 68, 68, 70, 70, 73, 73, 94, 94, 95, 95, 101, 101, 102, 102, 119, 119, 124, 124, 128, 128, 131, 131, 145, 145, 172, 172, 174, 174, 188, 188]}, "dispersion_cm-1": {"(ζ, 0, 0)": {"ζ = 0": [0, 0, 0, 37, 44, 46, 46, 50, 66, 72, 72, 76, 80, 88, 90, 96, 96, 103, 104, 106, 115, 118, 118, 123, 124, 127, 134, 134, 140, 147, 164, 165, 178, 180, 194, 212], "ζ = 1/4*": [16, 22, 23, 40, 47, 48, 51, 56, 69, 72, 73, 74, 78, 81, 88, 90, 90, 101, 110, 111, 114, 115, 116, 120, 124, 125, 133, 134, 139, 151, 164, 165, 179, 180, 195, 213], "ζ = 1/2": [27, 27, 31, 35, 52, 60, 60, 65, 68, 70, 73, 74, 74, 76, 80, 90, 90, 95, 109, 113, 114, 114, 115, 120, 121, 125, 133, 134, 141, 153, 164, 164, 180, 180, 197, 213]}, "(0, ζ, 0)": {"ζ = 0": [0, 0, 0, 37, 44, 46, 46, 50, 66, 72, 72, 76, 80, 88, 90, 96, 96, 104, 106, 115, 116, 118, 121, 123, 124, 127, 129, 134, 136, 140, 165, 173, 178, 194, 195, 196], "ζ = 1/4*": [33, 37, 46, 52, 55, 62, 65, 66, 68, 70, 76, 77, 81, 87, 91, 93, 100, 103, 110, 111, 114, 115, 119, 123, 127, 128, 130, 132, 133, 144, 170, 174, 180, 183, 185, 196], "ζ = 1/2": [52, 52, 53, 53, 60, 60, 64, 64, 71, 71, 73, 73, 82, 82, 99, 99, 103, 103, 108, 108, 115, 115, 122, 122, 128, 128, 132, 132, 147, 147, 172, 172, 174, 174, 193, 193]}, "(0, 0, ζ)": {"ζ = 0": [0, 0, 0, 37, 44, 46, 46, 50, 66, 72, 72, 76, 82, 88, 90, 96, 96, 103, 106, 108, 115, 118, 118, 123, 124, 128, 134, 135, 140, 141, 164, 165, 178, 186, 194, 202], "ζ = 1/4*": [14, 15, 30, 34, 39, 45, 51, 55, 63, 70, 70, 75, 78, 88, 91, 96, 96, 104, 106, 109, 114, 116, 117, 124, 124, 130, 133, 136, 137, 143, 165, 165, 180, 185, 196, 200], "ζ = 1/2": [26, 26, 28, 29, 44, 51, 54, 60, 61, 66, 68, 68, 74, 89, 90, 96, 96, 104, 106, 111, 112, 114, 116, 124, 124, 130, 132, 136, 138, 143, 165, 165, 182, 184, 197, 198]}}, "density_of_states": {"bin_width_cm-1": 20, "percent_of_modes": [0, 4, 13, 18, 11, 18, 16, 4, 9, 7, 1]}, "mean_frequency_cm-1": 106, "mean_frequency_by_element_cm-1": {"Ag": 84, "Ca": 166, "La": 97, "Te": 97}, "debye_temperature_of_the_mean_frequency_K": 204, "widest_gap_cm-1": 7, "branch_groups": [{"branches": 30, "range_cm-1": [0, 157], "kinetic_energy_percent": {"Te": 57, "Ag": 20, "La": 20}}, {"branches": 6, "range_cm-1": [164, 214], "kinetic_energy_percent": {"Ca": 84, "Te": 14}}], "zero_point_energy_meV_per_atom": 19.8, "vibrational_free_energy_meV_per_atom": {"50 K": 18, "100 K": 11, "200 K": -18, "298 K": -58, "600 K": -227, "1000 K": -511}, "vibrational_entropy_J_per_K_mol_atoms": {"50 K": 7.8, "100 K": 19.5, "200 K": 34.9, "298 K": 44.4, "600 K": 61.6, "1000 K": 74.3}, "isochoric_heat_capacity_J_per_K_mol_atoms": {"50 K": 12.8, "100 K": 20.3, "200 K": 23.6, "298 K": 24.3, "600 K": 24.8, "1000 K": 24.9}, "isochoric_specific_heat_at_298_K_J_per_g_K": 0.218, "mean_on_site_force_constant_N_per_m": {"Ag": 53, "Ca": 68, "La": 88, "Te": 79}, "rms_displacement_along_one_axis_at_298_K_Å": {"Ag": 0.137, "Ca": 0.11, "La": 0.1, "Te": 0.106}, "rms_displacement_along_one_axis_at_0_K_Å": {"Ag": 0.048, "Ca": 0.054, "La": 0.039, "Te": 0.04}, "rms_displacement_by_axis_at_298_K_Å": {"Ag": {"a": 0.152, "b": 0.129, "c": 0.125}, "Ca": {"a": 0.106, "b": 0.105, "c": 0.117}, "La": {"a": 0.102, "b": 0.086, "c": 0.109}, "Te": {"a": 0.11, "b": 0.1, "c": 0.105}}}, "ground_state": {"method": "r²SCAN+rVV10", "program": "dft", "energy_above_hull_meV_per_atom": 21, "magnetic_order": "none"}, "notes_on_the_results": {"notes": ["The zone's boundary is listed only where a wave doubles the cell. The softest mode there has 56% of its kinetic energy on Te and 38% on Ag."]}, "run_times": {"this_property": ["r²SCAN+rVV10 single point, 97 runs: from 19 s (12 atoms, 192 k-points) to 2.2 min (24 atoms, 96 k-points) on 16 vCPUs, summing to 1.9 h.", "r²SCAN DFPT permittivity and Born charges with their ground state (12 atoms, 72 k-points, further k-points of its own for the field's response): 1.7 min on 16 vCPUs (AMD EPYC).", "phonopy, phonon spectrum and thermal properties from given force constants (12 atoms): 3 s on 4 vCPUs (AMD EPYC).", "phonopy, phonon density of states from given force constants (12 atoms): 2 s on 4 vCPUs (AMD EPYC).", "phonopy, phonon dispersion from given force constants (12 atoms): 1 s on 4 vCPUs (AMD EPYC).", "Together these used 31 vCPU-hours."]}}